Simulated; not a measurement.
{"material": "amorphous SiO₂/largely crystalline HfO₂ with an oxide layer of 50% Pb and 50% Sr", "family": "dipole layers between amorphous silica and largely crystalline hafnia", "design": {"dopant": "Sr", "codopant": "Pb", "share": 50}, "added_cations_1e14_per_cm2": {"Pb": 3.63, "Sr": 3.63}, "method": "Learned potentials made this structure. NEP89 quenched the two films, and PET-MAD relaxed them, and then, with every mass set to 25 u, melted the middle of the stack at 5000 K, held it at 3200 K for 4.5 ps, cooled it to 1400 K in 9 ps and then to 100 K, and relaxed it. r²SCAN at 500 eV (PAW, Γ point, dipole correction) then relaxed it for up to 12 steps, towards 0.12 eV/Å. Atoms tagged 0 stayed where the potentials put them, and those tagged 2 moved as one body. The undoped stacks' and crystalline oxides' values were calculated beforehand in the DFT code, with the same PAW files. A threshold shift is the vacuum step of a blank, which is the same stack with a layer of HfO₂, less this stack's.", "check_against_measurements": "This method missed its check: for six elements, differences between mean shifts were 0.32 V off, where 0.25 was allowed and predicting no change gives 0.44. That supports a large change's direction, and not its size. The other quantities are unchecked. No measured shift was compared for Pb. Measured with Sr alone, in other stacks: the most negative of five caps of unknown dose (Kirsch et al., Applied Physics Letters, 2008), whose shifts were 0.25 to 0.6 V in size (Sivasubramani et al., VLSI Symposium 2007).", "limits": "There is no silicon channel, gate metal or fixed charge, and the layer was put at the interface by hand. The potentials have no explicit long-range electrostatics. PET-MAD's energies favour large dipoles more than r²SCAN's do, so it probably exaggerates differences between layers. The slab's free faces can set its gap. The melt's height is fixed by an assumed volume for each oxide, which the added thickness mostly repeats.", "note": "This is one small glass. Its step scatters from glass to glass by 0.6 to 1.2 V, depending on the layer, so only the mean of many is a prediction. A state's shares are as the DFT code divides it among the atoms, and another division would give other shares.", "zero_of_the_shifts": "The blank only adds HfO₂ to HfO₂, which should shift nothing, yet its vacuum step lies 0.26 ± 0.05 V from that of the stack with no layer, for an unknown cause. So the zero of these shifts is unsure by about that much, and those from the blank were mostly more negative than the measured ones.", "threshold_shift_of_all_cells_V": {"mean": -1.064, "standard_error": 0.081, "cells": 126, "mean_from_the_stack_with_no_layer": -0.791}, "r2SCAN": {"vacuum_step_hafnia_less_silica_eV": -1.671, "slab_gap_eV": 3.149, "highest_filled_state_shares": {"O": 0.94, "Si": 0.04, "Hf": 0.0, "Pb": 0.0, "Sr": 0.02}, "lowest_empty_state_shares": {"O": 0.37, "Si": 0.01, "Hf": 0.05, "Pb": 0.55, "Sr": 0.02}, "threshold_shift_V": 0.672, "largest_force_left_eV_per_angstrom": 0.626, "dopants": {"Pb": {"effective_coordination_number": 3.33, "oxygen_bond_angstrom": 2.314, "share_of_its_oxygens_on_Si": 0.46, "share_of_its_oxygens_on_Hf": 0.46}, "Sr": {"effective_coordination_number": 4.88, "oxygen_bond_angstrom": 2.504, "share_of_its_oxygens_on_Si": 0.56, "share_of_its_oxygens_on_Hf": 0.39}}, "Si_O_Si_bridges": 44, "oxygens_on_one_Si": 8, "O_O_bonds": 0}, "structure_from_the_learned_potentials": {"cell_angstrom": [10.5, 10.5, 29.0], "elements": "O O Si Si Si Si O Si O O O Si O O O O O O O O Si Si Si Si O O O O O O O Si O O O O O O Si O Si O O O Si Si Si Si O O Si Si Si O O O Si O O O O O O Si Si Si O O O O O O Hf O O O Hf O Hf O O Hf Hf O Hf O O O O Hf O Hf Hf O O O O O O O O O O O O O O O O Hf O O Hf Hf O Hf O O O O Hf Hf Hf O Hf Hf Hf Hf O O O O O O Hf O O O O Hf Hf O O Hf Pb Sr O Pb O Pb O O Sr O Sr Sr O O Pb O", "tags": "0100001111100111010100100100001000100110110110111110111110110001001100001121112222212221222111221122212121111112122221121212122112112221121121211111111111111111", "positions_angstrom": [[1.488, 1.186, 6.825], [3.822, 1.55, 9.723], [5.208, 3.607, 6.169], [2.001, 6.512, 8.39], [0.108, 1.765, 7.52], [2.524, 10.424, 6.599], [10.036, 1.08, 11.769], [8.607, 0.427, 12.137], [2.01, 1.067, 11.373], [4.556, 1.598, 12.23], [8.946, 3.454, 11.47], [10.142, 4.735, 7.82], [2.964, 9.984, 8.118], [9.455, 7.853, 9.809], [4.566, 9.514, 10.092], [7.335, 1.422, 12.417], [0.076, 7.246, 5.026], [9.682, 7.792, 14.384], [6.92, 10.474, 6.038], [6.77, 8.156, 10.302], [5.449, 0.636, 6.372], [6.545, 5.991, 6.311], [8.682, 9.041, 14.801], [3.738, 6.014, 6.034], [5.057, 3.62, 7.786], [6.803, 3.807, 9.672], [7.717, 6.801, 5.555], [5.443, 2.107, 5.692], [2.614, 6.814, 5.202], [1.752, 9.341, 5.667], [1.75, 7.21, 9.869], [5.653, 4.68, 8.849], [9.348, 0.839, 7.01], [1.266, 7.563, 7.394], [4.65, 5.343, 9.852], [9.539, 5.99, 6.999], [3.376, 6.123, 7.619], [0.71, 9.66, 10.293], [8.16, 4.343, 10.31], [9.103, 8.836, 6.14], [5.843, 0.908, 12.873], [0.3, 1.548, 9.168], [10.342, 3.314, 7.039], [7.828, 5.509, 11.486], [8.564, 4.559, 12.633], [9.23, 7.217, 5.955], [3.32, 2.051, 11.21], [5.488, 8.701, 11.152], [2.904, 3.518, 11.54], [9.189, 4.573, 9.106], [0.635, 0.766, 10.592], [4.172, 0.146, 8.997], [0.44, 8.089, 10.463], [7.888, 3.924, 13.94], [0.428, 7.608, 12.021], [1.473, 6.408, 14.174], [0.116, 6.859, 13.433], [7.96, 9.428, 8.235], [5.708, 0.858, 14.492], [8.338, 10.026, 10.831], [6.523, 4.466, 5.743], [3.907, 4.44, 5.606], [3.986, 0.092, 5.852], [8.129, 8.845, 9.741], [1.427, 7.761, 5.777], [8.323, 10.082, 6.808], [8.799, 10.16, 13.578], [9.22, 9.783, 16.158], [5.176, 6.732, 5.844], [1.083, 5.178, 8.43], [6.45, 5.825, 7.962], [5.37, 0.556, 7.991], [7.603, 1.606, 19.89], [3.984, 3.168, 18.282], [7.592, 4.237, 22.152], [4.117, 5.74, 18.308], [5.85, 9.578, 18.724], [9.374, 5.658, 20.265], [7.592, 8.018, 23.531], [0.597, 6.771, 21.95], [4.092, 4.243, 22.162], [5.843, 5.353, 22.435], [4.09, 8.021, 23.537], [9.344, 8.176, 19.907], [5.842, 0.109, 22.444], [0.592, 4.242, 22.161], [9.342, 1.472, 23.924], [9.113, 2.896, 19.658], [2.341, 1.477, 23.931], [4.092, 2.773, 23.555], [5.842, 1.474, 23.921], [0.61, 7.124, 19.82], [7.604, 6.984, 19.807], [1.711, 1.896, 15.031], [2.342, 9.169, 23.968], [2.342, 3.921, 23.974], [7.498, 0.561, 18.166], [4.192, 8.481, 18.263], [9.338, 3.917, 23.973], [0.595, 9.496, 22.151], [4.084, 1.524, 21.968], [6.231, 3.662, 16.696], [2.34, 6.726, 23.915], [4.264, 0.518, 18.303], [7.59, 1.519, 21.966], [0.666, 3.226, 18.311], [2.346, 5.651, 20.27], [5.828, 5.63, 20.284], [9.138, 4.063, 16.526], [5.684, 4.409, 18.498], [0.619, 8.467, 18.126], [4.08, 6.772, 21.951], [9.375, 9.599, 18.36], [0.594, 8.019, 23.536], [5.844, 9.165, 23.963], [2.342, 0.115, 22.449], [7.592, 9.492, 22.145], [7.516, 8.446, 18.241], [2.603, 10.02, 16.454], [4.09, 9.496, 22.152], [2.357, 9.695, 18.408], [0.592, 2.772, 23.556], [4.065, 1.793, 19.844], [9.343, 6.722, 23.903], [0.591, 1.777, 19.789], [9.342, 5.353, 22.435], [2.342, 5.359, 22.44], [4.094, 7.069, 19.848], [5.862, 0.345, 20.339], [5.845, 3.919, 23.974], [7.577, 5.474, 18.36], [2.366, 0.403, 20.192], [5.84, 6.725, 23.902], [0.594, 1.524, 21.969], [7.592, 2.77, 23.552], [0.627, 5.802, 18.268], [9.304, 0.347, 20.237], [9.341, 9.162, 23.961], [5.901, 9.824, 12.354], [9.53, 4.49, 18.458], [9.344, 0.109, 22.444], [2.332, 2.897, 20.119], [7.59, 6.766, 21.948], [2.34, 4.384, 18.597], [7.455, 5.346, 15.724], [3.302, 5.77, 11.576], [9.864, 5.411, 13.201], [2.299, 6.797, 16.306], [5.869, 8.154, 20.161], [1.224, 10.389, 14.796], [4.783, 7.645, 12.121], [2.365, 4.632, 16.521], [3.826, 1.863, 16.131], [5.995, 2.867, 19.777], [0.67, 3.924, 14.999], [7.689, 1.892, 15.76], [0.529, 0.46, 18.303], [7.191, 8.478, 14.92], [5.144, 8.725, 14.316], [2.353, 8.186, 19.962]]}, "structure_after_r2SCAN": {"cell_angstrom": [10.5, 10.5, 29.0], "elements": "O O Si Si Si Si O Si O O O Si O O O O O O O O Si Si Si Si O O O O O O O Si O O O O O O Si O Si O O O Si Si Si Si O O Si Si Si O O O Si O O O O O O Si Si Si O O O O O O Hf O O O Hf O Hf O O Hf Hf O Hf O O O O Hf O Hf Hf O O O O O O O O O O O O O O O O Hf O O Hf Hf O Hf O O O O Hf Hf Hf O Hf Hf Hf Hf O O O O O O Hf O O O O Hf Hf O O Hf Pb Sr O Pb O Pb O O Sr O Sr Sr O O Pb O", "tags": "0100001111100111010100100100001000100110110110111110111110110001001100001121112222212221222111221122212121111112122221121212122112112221121121211111111111111111", "positions_angstrom": [[1.488, 1.186, 6.825], [3.852, 1.563, 9.753], [5.208, 3.607, 6.169], [2.001, 6.512, 8.39], [0.108, 1.765, 7.52], [2.524, 10.424, 6.599], [10.114, 0.97, 11.719], [8.718, 0.253, 12.05], [2.062, 0.941, 11.332], [4.649, 1.384, 12.226], [9.085, 3.309, 11.201], [10.142, 4.735, 7.82], [2.964, 9.984, 8.118], [9.484, 7.736, 9.672], [4.609, 9.516, 10.06], [7.463, 1.267, 12.318], [0.076, 7.246, 5.026], [9.699, 7.521, 14.282], [6.92, 10.474, 6.038], [6.768, 8.029, 10.199], [5.449, 0.636, 6.372], [6.545, 5.991, 6.311], [9.031, 8.942, 14.783], [3.738, 6.014, 6.034], [5.057, 3.62, 7.786], [6.771, 3.745, 9.638], [7.717, 6.801, 5.555], [5.443, 2.107, 5.692], [2.614, 6.814, 5.202], [1.752, 9.341, 5.667], [1.77, 7.191, 9.864], [5.653, 4.68, 8.849], [9.348, 0.839, 7.01], [1.266, 7.563, 7.394], [4.621, 5.272, 9.861], [9.539, 5.99, 6.999], [3.376, 6.123, 7.619], [0.718, 9.636, 10.092], [8.153, 4.252, 10.218], [9.103, 8.836, 6.14], [5.991, 0.676, 12.751], [0.332, 1.581, 9.158], [10.342, 3.314, 7.039], [7.903, 5.349, 11.453], [8.828, 4.376, 12.415], [9.23, 7.217, 5.955], [3.382, 1.929, 11.29], [5.486, 8.584, 11.071], [2.94, 3.336, 11.9], [9.115, 4.61, 9.017], [0.688, 0.715, 10.512], [4.172, 0.146, 8.997], [0.437, 8.079, 10.355], [8.293, 3.658, 13.716], [0.379, 7.728, 11.939], [1.689, 6.345, 13.815], [0.234, 6.768, 13.247], [7.96, 9.428, 8.235], [5.96, 0.614, 14.366], [8.45, 9.832, 10.787], [6.523, 4.466, 5.743], [3.907, 4.44, 5.606], [3.986, 0.092, 5.852], [8.137, 8.709, 9.67], [1.427, 7.761, 5.777], [8.323, 10.082, 6.808], [8.951, 9.959, 13.468], [10.08, 9.65, 15.787], [5.176, 6.732, 5.844], [1.083, 5.178, 8.43], [6.45, 5.825, 7.962], [5.37, 0.556, 7.991], [8.519, 1.393, 19.278], [4.922, 2.925, 17.702], [8.566, 4.009, 21.529], [5.036, 5.494, 17.702], [6.868, 9.342, 17.952], [10.397, 5.428, 19.634], [8.567, 7.79, 22.908], [1.572, 6.543, 21.327], [5.067, 4.015, 21.539], [6.818, 5.125, 21.812], [5.065, 7.793, 22.914], [10.371, 7.96, 19.437], [6.817, -0.119, 21.821], [1.567, 4.014, 21.538], [10.317, 1.244, 23.301], [10.018, 2.666, 18.965], [3.316, 1.249, 23.308], [5.067, 2.545, 22.932], [6.817, 1.246, 23.298], [1.595, 6.884, 19.229], [8.609, 6.785, 19.227], [1.994, 1.512, 14.633], [3.317, 8.941, 23.345], [3.317, 3.693, 23.352], [8.387, 0.379, 17.569], [5.17, 8.228, 17.53], [10.313, 3.689, 23.35], [1.57, 9.268, 21.528], [5.059, 1.296, 21.345], [7.217, 3.473, 16.29], [3.315, 6.498, 23.292], [5.13, 0.256, 17.65], [8.565, 1.291, 21.343], [1.616, 3.01, 17.728], [3.292, 5.418, 19.663], [6.769, 5.432, 19.704], [10.088, 4.091, 15.891], [6.595, 4.172, 18.011], [1.57, 8.236, 17.557], [5.055, 6.544, 21.328], [10.394, 9.383, 17.889], [1.569, 7.791, 22.913], [6.819, 8.937, 23.34], [3.317, -0.113, 21.826], [8.567, 9.264, 21.522], [8.626, 8.227, 17.731], [3.455, 9.667, 15.753], [5.065, 9.268, 21.529], [3.354, 9.444, 17.817], [1.567, 2.544, 22.933], [5.019, 1.509, 19.226], [10.318, 6.494, 23.28], [1.54, 1.563, 19.18], [10.317, 5.125, 21.812], [3.316, 5.131, 21.817], [5.091, 6.858, 19.204], [6.802, 0.075, 19.672], [6.82, 3.691, 23.351], [8.522, 5.265, 17.844], [3.342, 0.152, 19.606], [6.815, 6.497, 23.279], [1.569, 1.296, 21.346], [8.567, 2.542, 22.929], [1.622, 5.602, 17.622], [10.28, 0.155, 19.623], [10.316, 8.934, 23.338], [6.071, 9.631, 12.239], [10.486, 4.284, 17.805], [10.318, -0.119, 21.822], [3.285, 2.657, 19.519], [8.565, 6.538, 21.325], [3.296, 4.142, 18.012], [8.222, 5.247, 15.362], [3.269, 5.719, 11.561], [10.135, 5.281, 12.856], [2.965, 6.451, 15.743], [6.841, 7.935, 19.434], [1.72, 10.006, 14.291], [4.659, 7.574, 11.961], [3.209, 4.275, 15.847], [4.16, 1.706, 15.619], [6.905, 2.63, 19.267], [1.419, 3.649, 14.128], [8.252, 1.65, 15.25], [1.589, 0.244, 17.708], [7.555, 8.83, 15.426], [5.403, 8.676, 14.574], [3.359, 7.961, 19.322]]}, "run_times": ["melt and quench of 2 cells with the learned potential PET-MAD, 64 runs (160 atoms): 3,573 to 6,079 s each on 4 vCPUs (AMD EPYC, Intel Xeon).", "r²SCAN relaxation, 128 runs (160 atoms): 104 to 586 s each on 16 vCPUs (AMD EPYC, Intel Xeon).", "HSE06 single point, 4 runs (160 atoms): 405 to 635 s each on 16 vCPUs (AMD EPYC)."]}